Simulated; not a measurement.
{"formula": "CrSbS3", "space_group": "P2_1/m", "property": "magnetic ordering temperature, exchange couplings and magnons", "method": {"name": "r²SCAN+rVV10 fit to collinear orders' energies, with a classical Monte Carlo", "program": "The DFT code and UppASD 6.0.2", "known_error": "On insulators in our tests, it came within a quarter of the measured ordering temperature for 8 of 17, and was mostly too high."}, "notes": ["These values belong to the calculated collinear order, which may well not be the real one, and another order would have others.", "The couplings are from the energies of collinear orders, with the relaxed crystal held. 15 runs were made, in cells of up to 20 atoms. The k-meshes have 48 to 96 points.", "The Curie–Weiss temperature is much rougher than an ordering temperature, and can have the wrong sign where couplings compete.", "A coupling's neighbours are the number of such pairs that an atom of its first site has, on average.", "With the same couplings, quantum spins S would have mean-field and Curie–Weiss temperatures (S + 1)/S times as large as these classical ones.", "For Cr, Mn, Fe and Ni, r²SCAN's couplings are about 1.2 to 2.2 times too strong (judging by Alaei et al., arXiv:2504.15764). Classical spins order too low, which partly hides that in the temperature.", "The values leave out spin–orbit coupling.", "The remaining notes are on the crystal's structure and ground state.", "Without a U, the gap in r²SCAN+rVV10 of a compound with moments on an open d shell can be several times too narrow.", "r²SCAN+rVV10 can choose the wrong magnetic order, or give one to a crystal that really has none."], "caution": "Some of these results are doubtful; see the notes after them.", "values": {"curie_temperature_K": 161, "mean_field_temperature_K": 341, "curie_weiss_temperature_K": 341, "model_keeps_the_order": true, "magnon_bandwidth_meV": 85, "mean_spins_with_what_they_induce_μB": {"Cr": 3.0}, "chief_couplings": [{"pair": "Cr–Cr", "distance_Å": 3.62, "neighbours": 2, "J_meV": 13.2}, {"pair": "Cr–Cr", "distance_Å": 3.65, "neighbours": 2, "J_meV": 21.5}, {"pair": "Cr–Cr", "distance_Å": 6.51, "neighbours": 2, "J_meV": 1.5}, {"pair": "Cr–Cr", "distance_Å": 6.63, "neighbours": 2, "J_meV": 5.1}, {"pair": "Cr–Cr", "distance_Å": 7.45, "neighbours": 4, "J_meV": 1.4}]}, "structure": {"cell": {"a": 6.513, "b": 3.62, "c": 9.01, "beta": 90.33}, "sites": [["Cr", "2e", 0.0708, 0.25, 0.1685], ["Sb", "2e", 0.4192, 0.25, 0.8013], ["S", "2e", 0.0751, 0.25, 0.6796], ["S", "2e", 0.3872, 0.25, 0.3366], ["S", "2e", 0.8008, 0.25, 0.9858]], "relaxed_in": "r²SCAN+rVV10", "starting_structure": "a calculated one from the Alexandria database"}, "ground_state": {"method": "r²SCAN+rVV10", "program": "dft", "energy_above_hull_meV_per_atom": 83, "magnetic_order": "ferromagnetic", "kind_of_order_is_decided_in_this_method": false}, "notes_on_the_results": {"notes": ["They are fitted to E = −Σ J e·e over pairs of unit vectors, so a positive J favours parallel spins. There are 6 couplings, out to 7.5 Å, which take in those of longer bonds. Of the couplings, 1 is too small to tell from none, and taken as none. The fit has no separate term for 2 bonds within that reach, the shortest at 6.29 Å, so their couplings are either missing or taken in by others. The model lacks a coupling between spins two steps apart along a row of neighbours, at 7.2 Å, which no order in a merely doubled cell can show. The fit misses the energies by 0.33 meV per spin, where those energies span 59 meV per spin.", "All of one atom's couplings add up to: Cr +88.3 meV.", "In the model this order is stable against every small turn, so no spiral, canting or other order lies lower. But the coupling that the model lacks, two steps along a row, can turn such an order into a spiral, and usually lowers the ordering temperature. So a spiral isn't ruled out for the crystal.", "In one direction its order has next to no stiffness, since its layers or chains are hardly coupled or since couplings cancel, and a lone layer or chain of such spins never quite orders. So the Monte Carlo's figure is only an estimate: the temperature at which the order spreads across the finite sample that was simulated, or across one of its layers. Whether and where the real crystal orders would depend on its anisotropy and on quantum fluctuations, which are left out.", "The magnons are from linear spin-wave theory without anisotropy, and some spins twist almost freely, at least in one direction, so no stiffness is given for the long waves.", "The remaining notes are on the crystal's structure and ground state.", "The crystal lies 83 meV per atom above another structure of this formula, one from the Materials Project in space group Pnma.", "The magnetic order is undecided, since the lowest states are too close to rank with confidence.", "The gap depends on the order: in r²SCAN+rVV10 and on the same k-points, another state, with opposed spins and no net moment, has a gap that is 0.20 eV wider."]}, "run_times": {"this_property": ["r²SCAN+rVV10 single point, 15 runs (spin-polarised): from 7 s to 15 s (both of those: 20 atoms, 48 k-points) on 16 vCPUs (AMD EPYC), summing to 2.4 min.", "UppASD, classical Heisenberg Monte Carlo temperature scan with the model's ground state and spin waves (2 spins and 12 couplings per cell, supercells of some thousands of spins): 20 s on 16 vCPUs (AMD EPYC).", "Together these used 44 vCPU-minutes."]}}